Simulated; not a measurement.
{"formula": "Pb3Bi(PO4)3", "space_group": "Cc", "property": "relaxed structure and ground state", "method": {"name": "revPBE", "program": "dft", "in_general": "The crystal is relaxed with density functional theory in a plane-wave PAW code, using revPBE, a GGA functional, with spin. DFT starts from a learned potential's guess (PET-MAD or PET-OMat) where that lies near the starting structure, and from the starting structure too where the guess goes far. A few collinear magnetic orders are tried wherever a moment survives, and the relaxation keeps the starting symmetry unless such an order lowers it. All this is at 0 K, for perfectly ordered crystals, without zero-point energy, spin–orbit coupling, a Hubbard U or long-range dispersion forces.", "caveats": ["Spin–orbit coupling, which is left out, may narrow this gap. In our tests on 266 insulators with bismuth, pooled over methods from PBE and r²SCAN to hybrids and G₀W₀, it took 0.45 eV off the gap in the median, and up to 1.7.", "The real crystal is cubic, with Pb and Bi mixed on one site. This is an ordered model of it."]}, "structure": {"cell": {"a": 10.735, "b": 15.156, "c": 9.277, "beta": 125.3}, "sites": [["Pb", "4a", 0, 0.0044, 0], ["Pb", "4a", 0.0855, 0.4236, 0.848], ["Pb", "4a", 0.0975, 0.2526, 0.1834], ["Bi", "4a", 0.3369, 0.1634, 0.8438], ["P", "4a", 0.2496, 0.37, 0.596], ["P", "4a", 0.3149, 0.0613, 0.4726], ["P", "4a", 0.4469, 0.3101, 0.2141], ["O", "4a", 0.0461, 0.1294, 0.6793], ["O", "4a", 0.0819, 0.3419, 0.4391], ["O", "4a", 0.1602, 0.0767, 0.2927], ["O", "4a", 0.2534, 0.4074, 0.7543], ["O", "4a", 0.2752, 0.3371, 0.0969], ["O", "4a", 0.2912, 0.0714, 0.6248], ["O", "4a", 0.3005, 0.4419, 0.5206], ["O", "4a", 0.3513, 0.2851, 0.654], ["O", "4a", 0.3737, 0.0363, -0.0095], ["O", "4a", 0.4393, 0.1252, 0.499], ["O", "4a", 0.4613, 0.2123, 0.1686], ["O", "4a", 0.508, 0.3202, 0.412]], "relaxed_in": "revPBE", "starting_structure": "a calculated one from the Materials Project", "before_relaxation": {"space_group": "Cc", "cell": {"a": 10.587, "b": 14.959, "c": 9.133, "beta": 125.32}, "sites": [["Pb", "4a", 0, 0.0028, 0], ["Pb", "4a", 0.0849, 0.427, 0.8633], ["Pb", "4a", 0.1113, 0.2498, 0.2033], ["Bi", "4a", 0.339, 0.1659, 0.8565], ["P", "4a", 0.2539, 0.3718, 0.611], ["P", "4a", 0.3186, 0.0629, 0.4808], ["P", "4a", 0.4476, 0.31, 0.2259], ["O", "4a", 0.0512, 0.1249, 0.7032], ["O", "4a", 0.0855, 0.3457, 0.4472], ["O", "4a", 0.168, 0.0782, 0.293], ["O", "4a", 0.2547, 0.4061, 0.771], ["O", "4a", 0.2728, 0.3321, 0.095], ["O", "4a", 0.2838, 0.076, 0.6251], ["O", "4a", 0.3099, 0.4476, 0.5456], ["O", "4a", 0.3568, 0.2863, 0.668], ["O", "4a", 0.3775, 0.0361, 0.0036], ["O", "4a", 0.448, 0.1262, 0.515], ["O", "4a", 0.4724, 0.2127, 0.1838], ["O", "4a", 0.4931, 0.3193, 0.42]]}}, "values": {"volume_Å3_per_atom": 16.21, "density_g_per_cm3": 6.01, "formation_energy_eV_per_atom": -1.773, "band_gap_eV": 3.63, "least_direct_gap_eV": 3.74, "magnetic_order": "none"}, "notes_on_the_results": {"notes": ["Relaxed Pb₃Bi(PO₄)₃: space group Cc, 38 atoms in the primitive cell, 16.21 Å³ per atom, 6.01 g/cm³", "Neighbours: Pb1, Pb2 and Pb3 have 6 O at 2.38 to 2.87 Å. Bi has 6 O (3 at 2.24 to 2.27 and 3 at 2.60 to 2.62 Å). P1, P2 and P3 have 4 O at 1.55 to 1.58 Å. O1, O8 and O11 have 1 P at 1.57 Å, 1 Pb at 2.48 to 2.56 Å and 1 Bi at 2.60 to 2.62 Å. O2, O6 and O9 have 1 P at 1.58 Å, 1 Bi at 2.24 to 2.27 Å (P–O–Bi 143 to 146°) and 1 Pb at 2.80 to 2.87 Å. O3, O4, O5, O7, O10 and O12 have 1 P at 1.55 to 1.56 Å and 2 Pb (1 at 2.38 to 2.48 and 1 at 2.72 to 2.80 Å). The shortest Pb–Pb distance is 3.99 Å.", "Formation energy: −1.773 eV per atom, from fcc Pb (space group Fm-3m), rhombohedral Bi (space group R-3m), black P (space group Cmce; measured enthalpies usually start from red P or else from white P, which lies higher) and O₂ molecules.", "Magnetism: no moments survive from a start with parallel spins.", "Band gap (revPBE): 3.63 eV, indirect, from the zone-boundary point k = (1, 0, −0.5) to a point near k = (0.11, 0.44, 0.15). The least direct gap is 3.74 eV, at a point near k = (0.04, 1, −0.44). Spin–orbit coupling, which is left out, may narrow this gap. In our tests on 266 insulators with bismuth, pooled over methods from PBE and r²SCAN to hybrids and G₀W₀, it took 0.45 eV off the gap in the median, and up to 1.7. Here k is in the reciprocal axes of the conventional cell."]}, "run_times": {"this_calculation": ["The learned potential PET-MAD, first guess at the structure, which DFT may not use (38 atoms): 12 s on 4 vCPUs (Intel Xeon).", "revPBE single point, 2 runs (38 atoms): 29 s (4×4×4 k-mesh) and 54 s (3×3×3 k-mesh, spin-polarised) on 16 vCPUs.", "revPBE relaxation (38 atoms, 3×3×3 k-mesh, 7 steps): 34 s on 16 vCPUs (AMD EPYC).", "revPBE single point with band energies, 3 runs (38 atoms, 3×3×3 k-mesh): from 29 s (bands at 61 k-points) to 59 s (bands at 45 k-points) on 16 vCPUs, summing to 2.2 min.", "Together these used 68 vCPU-minutes."]}}